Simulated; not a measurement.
{"material": "amorphous Hf₇₀Ba₃₀ oxide", "nominal_atomic_percent": {"Ba": 11.11, "Hf": 25.93, "O": 62.96}, "how_its_cells_were_made": "The learned potential PET-MAD-S 1.6 cooled 6 melts of about 100 atoms (starting temperature 4400 to 4500 K) at 96 to 99 K/ps, with its pressure corrected to DFT's, to 45% of their starting temperature, and then to 300 K in a few ps. VASP, in r²SCAN+rVV10 without spin, then relaxed each glass's atoms and volume at 0 K. Springs kept the hot anions from pairing. So fast a quench leaves more disorder than a real glass has, and the composition may really crystallise or unmix.", "cell": "Number 2 of 6. One cell's values scatter about the glass's.", "atoms_in_the_cell": {"Ba": 11, "Hf": 26, "O": 63}, "structure": {"method": "A learned potential's quench, last relaxed in r²SCAN+rVV10 by our DFT code.", "cubic_cell_side_angstrom": 11.517, "positions_angstrom": {"Ba": [[8.91, 3.02, 10.99], [2.01, 0.36, 1.7], [10.68, 3.61, 3.81], [3.55, 9.93, 4.48], [2.73, 7.45, 11.29], [6.63, 1.0, 3.39], [10.3, 9.71, 0.77], [4.9, 7.58, 7.75], [7.46, 10.75, 9.83], [0.51, 9.3, 8.01], [2.67, 1.65, 6.43]], "Hf": [[4.88, 6.67, 2.95], [2.76, 4.34, 9.17], [3.51, 10.76, 9.62], [5.86, 4.6, 9.36], [9.92, 6.44, 1.79], [8.13, 6.28, 4.97], [10.69, 5.8, 7.15], [5.19, 10.29, 1.01], [4.42, 2.22, 11.14], [7.31, 7.31, 11.37], [7.61, 3.72, 6.88], [5.97, 0.89, 6.98], [6.17, 4.07, 1.65], [8.1, 9.48, 6.15], [4.93, 4.53, 5.67], [0.8, 0.85, 9.85], [10.87, 8.02, 4.85], [11.18, 2.81, 7.78], [0.0, 11.31, 4.52], [7.26, 8.87, 3.06], [3.02, 4.15, 2.91], [1.02, 3.67, 0.36], [10.79, 5.99, 10.45], [9.3, 1.01, 6.1], [1.99, 5.53, 5.61], [8.36, 7.44, 8.34]], "O": [[6.09, 3.62, 11.18], [5.45, 0.45, 11.33], [8.64, 5.58, 7.18], [0.52, 4.35, 6.53], [6.04, 8.82, 11.2], [10.5, 4.42, 8.88], [1.47, 2.74, 8.71], [4.16, 5.75, 9.67], [7.69, 2.94, 1.86], [9.75, 1.14, 4.22], [5.13, 4.6, 3.42], [6.95, 6.37, 9.53], [2.0, 11.44, 8.43], [6.88, 10.03, 4.63], [3.3, 5.89, 1.93], [3.08, 8.94, 8.95], [10.49, 1.35, 8.96], [8.87, 8.37, 4.33], [3.19, 4.95, 7.2], [1.2, 5.26, 10.29], [1.85, 0.44, 4.35], [5.27, 2.77, 6.52], [4.84, 0.14, 5.69], [0.77, 7.01, 6.31], [11.42, 1.31, 6.33], [8.43, 7.88, 1.53], [2.79, 0.98, 10.7], [1.42, 5.14, 3.78], [3.44, 9.96, 0.03], [10.98, 4.76, 0.97], [0.11, 2.05, 11.4], [9.7, 8.15, 6.81], [10.57, 7.04, 8.79], [9.54, 3.13, 6.57], [7.78, 11.38, 7.14], [7.28, 9.08, 8.06], [8.89, 5.46, 3.1], [9.87, 10.56, 5.8], [6.67, 7.02, 3.75], [10.2, 6.04, 5.19], [3.91, 6.46, 4.92], [8.95, 5.79, 11.37], [6.99, 4.63, 5.16], [1.59, 3.0, 2.12], [4.39, 3.08, 9.22], [3.19, 3.71, 4.89], [0.32, 10.62, 10.49], [4.5, 2.83, 1.64], [8.64, 8.34, 10.19], [0.72, 9.48, 5.14], [11.07, 7.59, 2.95], [2.9, 3.63, 11.19], [7.29, 3.16, 8.77], [5.12, 11.45, 8.58], [7.18, 10.43, 1.77], [4.39, 11.26, 2.53], [6.1, 6.1, 1.21], [7.47, 1.92, 5.82], [5.12, 8.62, 2.46], [7.21, 7.52, 6.3], [11.4, 10.87, 2.65], [11.3, 7.4, 0.17], [5.9, 5.1, 7.4]]}}, "density": {"method": "The volume that VASP's r²SCAN+rVV10 gave after the learned potential's quench.", "known_error": "It was 4% from the measured density (root mean square) in 45 oxide glasses and dense films.", "g_per_cm3": 7.78}, "thermal_conductivity": {"method": "Calculated by the harmonic theory of Allen and Feldman, in r²SCAN+rVV10 without spin, by our plane-wave PAW DFT code. That relaxed the cell's atoms again at its volume, to 0.003 eV/Å, and found its force constants by perturbation theory, at 500 eV and Γ. They were interpolated to 4×4×4 wavevectors, with the long-ranged forces of the Born charges. A mode's diffusivity sums its couplings to the others by the heat flux, and we gave that sum's delta function a Gaussian's standard deviation of 0.97 meV, which is four spacings of the lower half of the modes. The modes have Bose–Einstein statistics, and the structure is frozen at every temperature. Anharmonicity, the long free paths of sound waves, any electrons' heat and a film's interfaces are left out.", "known_error": "It usually reads low, and it failed its check on films. For about 55 bulk oxide glasses at room temperature, it gave a median 0.8 of the measured value, and 0.65 to 1.1 for eight in ten. About a quarter of those were measured as diffusivities, which we multiplied by our own heat capacities. For 19 oxide and nitride films the median was 0.8 too, but that range was 0.5 to 1.6, and it predicted the changes between one laboratory's films no better than assuming none. In–Zn and In–Ga–Zn oxides read 0.45 to 0.75, and no oxide of Hf or Zr could be checked. Other temperatures are nearly unchecked, and the cold values can be much lower still, as Si₃N₄'s was at 100 K.", "at_300_k_w_per_m_k": 0.608, "along_x_y_and_z_at_300_k_w_per_m_k": [0.577, 0.601, 0.645], "by_temperature_w_per_m_k": {"100 K": 0.324, "150 K": 0.431, "200 K": 0.511, "250 K": 0.568, "300 K": 0.608, "400 K": 0.657, "500 K": 0.685, "600 K": 0.701}}, "dielectric_response": {"method": "Perturbation theory in r²SCAN+rVV10 by our DFT code, on a shifted 2×2×2 mesh, with the ions' part from the harmonic modes at Γ. One soft mode can dominate that part in a cell.", "known_error": "These weren't themselves checked against measurements. In 356 oxide cells both constants were a median 2% above those of a method in VASP, whose static constant erred by about 25% against measured oxides. That one was 1.6 to 1.8 times too high for five of nine films with much La or Zr, and only 0.4 to 0.6 of the four highest measured constants, those of Nb₂O₅, SrTa₂O₆, LaLuO₃ and a bismuth borate.", "electronic_dielectric_constant": 3.85, "static_dielectric_constant": 17.3, "mean_born_charges_e": {"Ba": 2.78, "Hf": 4.64, "O": -2.4}}, "run_times": ["r²SCAN+rVV10 relaxation, perturbation theory with a field and Allen–Feldman sums in our DFT code (100 atoms): 972 s on 16 vCPUs (AMD EPYC)."]}